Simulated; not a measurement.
{"formula": "Rb2PbUSe4", "space_group": "P2/m", "property": "effective masses", "method": {"name": "r²SCAN+rVV10 without spin–orbit coupling or phonons, as the bare bands' conductivity masses, averaged over each edge's carriers at 300 K", "program": "The DFT code and BoltzTraP2 26.3.1"}, "notes": ["A carrier's mass is the harmonic mean over directions.", "The distance to the next band is the least at one k-point, among the states within 0.1 eV of the edge.", "The moments are held in their order, which a real crystal may have lost at 300 K. Another order, even of nearly the same energy, can halve or double a heavy mass.", "Values are capped at 50 mₑ. A heavier mass is only rough, and the interpolation's noise can make it far too light.", "In reality an actinide's 5f bands are much changed by spin–orbit coupling and by correlation, which are left out, so the figures for any edge that is made of them are only a rough guide.", "The remaining notes are on the crystal's structure and ground state.", "A partly filled 5f shell has several states in r²SCAN, and a calculation can end in one that is up to 0.1 eV per atom above the lowest, with another gap and another ranking of the magnetic orders.", "The ground state's moments on uranium are the spins alone, without the orbital moments that spin–orbit coupling brings. The real moments on uranium, and their order, may be quite different, or they may vanish.", "r²SCAN puts the filled 5f levels of uranium too high and the empty ones too low, so the real gap may be much wider than r²SCAN's.", "r²SCAN+rVV10 can choose the wrong magnetic order, or give one to a crystal that really has none."], "caution": "Some of these results are doubtful; see the notes after them.", "structure": {"cell": {"a": 7.579, "b": 4.347, "c": 8.188, "beta": 107.34}, "sites": [["Rb", "1a", 0, 0, 0], ["Rb", "1e", 0.5, 0.5, 0], ["Pb", "1f", 0, 0.5, 0.5], ["U", "1g", 0.5, 0, 0.5], ["Se", "2m", 0.2597, 0, 0.7024], ["Se", "2n", 0.2838, 0.5, 0.3012]], "relaxed_in": "r²SCAN+rVV10", "starting_structure": "a calculated one from the Alexandria database"}, "values": {"electron_mass_mₑ": 6.1, "electron_masses_by_direction_mₑ": {"along b": 2.8, "along c": 7.5, "normal to the bc plane": "over 50"}, "electron_density_of_states_mass_mₑ": 4.6, "effective_density_of_conduction_states_at_300_K_per_cm3": 2.4e+20, "distance_to_the_next_conduction_band_of_its_spin_eV": 0.13, "hole_mass_mₑ": 2.2, "hole_masses_by_direction_mₑ": {"along b": 0.72, "along c": "over 50", "normal to the bc plane": "over 50"}, "hole_density_of_states_mass_mₑ": 4.8, "effective_density_of_valence_states_at_300_K_per_cm3": 2.6e+20, "distance_to_the_next_valence_band_of_its_spin_eV": 0.29}, "ground_state": {"method": "r²SCAN+rVV10", "program": "dft", "energy_above_hull_meV_per_atom": 0, "magnetic_order": "antiferromagnetic", "kind_of_order_is_decided_in_this_method": false}, "notes_on_the_results": {"notes": ["Electrons: 2.77 mₑ along b, 7.47 along c and 1400 normal to the bc plane, with a harmonic mean of 6.05. Their density-of-states mass, with all bands and valleys, is 4.56 mₑ. At the edge's own wavevector, the next band of its spin lies 0.22 eV higher. Among the states within 0.1 eV of the edge, that vertical distance falls to about 0.13 eV.", "Holes: 0.72 mₑ along b, 240 along c and 29000 normal to the bc plane, with a harmonic mean of 2.15. Their density-of-states mass, with all bands and valleys, is 4.78 mₑ. At the edge's own wavevector, the next band of its spin lies 0.38 eV lower. Among the states within 0.1 eV of the edge, that vertical distance falls to about 0.29 eV.", "The gap of these bands, 0.69 eV, is well under HSE06's, 2.10, so their edges may be other states than the real ones, or have other shapes.", "The magnetic cell is twice as large as the crystal's primitive cell. That folds the bands, so the next band can be the same one, brought from another wavevector.", "The remaining notes are on the crystal's structure and ground state.", "The magnetic order is undecided, since the lowest states are too close to rank with confidence."], "on_the_method": {"known_error": "We have no test on magnets or on bands as narrow as its electrons', whose masses depend strongly on the functional, and whose real carriers often hop as small polarons."}}, "run_times": {"this_property": ["r²SCAN+rVV10 single point with band energies, 5 runs (16 atoms, 80 k-points, spin-polarised): from 39 s (bands at 223 k-points) to 60 s (bands at 320 k-points) on 16 vCPUs, summing to 4.0 min.", "BoltzTraP2, band interpolation and Boltzmann transport (16 atoms, 10 bands, 348 irreducible k-points): 4 s on 4 vCPUs (AMD EPYC).", "Together these used 64 vCPU-minutes."]}}